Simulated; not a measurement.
{"formula": "GdRu2Al10", "space_group": "Cmcm", "property": "surface energy and work function", "of": {"face": "(1 1 0)", "terminations": ["2 Al (out of 3 Al), with 2 Al at 0.44 Å beneath it as cut", "Al (out of 3 Al), with 2 Al at 1.02 Å beneath it as cut"]}, "method": {"name": "r²SCAN on a slab", "program": "dft", "known_error": "In our r²SCAN tests on four faces of Fe and Ni, work functions were 0.25 to 1.0 eV too low, and Fe's mean surface energy matched measurement; other magnets' are untested."}, "notes": ["The slab was started in the crystal's magnetic order, and no other was tried at the face.", "The surface stress is rough: in our test on one face of a metal, it went from 0.8 to 1.9 N/m with the mesh and the thickness.", "The moments are sizes, for each element's outermost atoms, however deep those lie. Each is within a sphere whose radius is about 0.4 of its atom's shortest bond, so a change in that bond at the face changes the value by that alone.", "The cut shares one plane's atoms unevenly between the two sides, and a face that ends in a whole plane can have very different values.", "The cut breaks 33.9 Al–Al (2.62 to 3.05 Å), 11.3 Gd–Al (3.14 to 3.64 Å), 9.7 Ru–Al (2.56 to 2.64 Å) and 3.2 Gd–Ru (3.45 Å) bonds per nm², for the two new faces together.", "The slab's two sides differ, so its energy and stress are their means, and any pair of numbers is in the order of the terminations.", "The slab is bare and stoichiometric. A learned potential (PET-OMat, with Tb for Gd) chose its cut and starting positions, from which r²SCAN relaxed it, with its middle held. A reconstruction may have been missed, and no other thickness was tried.", "The remaining notes are on the crystal's structure and ground state.", "r²SCAN can choose the wrong magnetic order in a metal."], "structure": {"cell": {"a": 9.032, "b": 10.213, "c": 9.096}, "sites": [["Gd", "4c", 0, 0.1258, 0.25], ["Ru", "8d", 0.25, 0.25, 0], ["Al", "8e", 0.2263, 0, 0], ["Al", "8f", 0, 0.1587, 0.6004], ["Al", "8f", 0, 0.377, 0.0503], ["Al", "8g", 0.1497, 0.6304, 0.25], ["Al", "8g", 0.2258, 0.3646, 0.25]], "relaxed_in": "r²SCAN", "starting_structure": "a calculated one from the Materials Project", "slab": {"atoms": 104, "thickness_A": 13.5, "surface_cell": {"a": 9.1, "b": 13.63, "gamma": 90.0}}}, "values": {"mean_surface_energy_J_per_m2": 1.69, "work_function_eV": [3.94, 4.4], "mean_tensile_surface_stress_averaged_over_directions_N_per_m": 2.0, "outer_atoms_move_out_from_slab_middle_A": [{"Al": -0.14}, {"Al": -0.17}], "moment_within_spheres_of_topmost_atoms_μB": [{"Gd": 7.21}, {"Gd": 7.13}], "their_moment_within_spheres_in_the_crystal_μB": [{"Gd": 7.14}, {"Gd": 7.14}]}, "ground_state": {"method": "r²SCAN", "program": "dft", "energy_above_hull_meV_per_atom": 0, "magnetic_order": "antiferromagnetic"}, "notes_on_the_results": {"notes": ["Another cut of this face gives 1.59 J/m², as the mean of its two sides."]}, "run_times": {"this_property": ["The learned potential PET-OMat, first guess at the structure, which DFT may not use (52 atoms): 9 s on 4 vCPUs (Intel Xeon).", "The learned potential PET-OMat, screening and relaxations of candidate slabs, 8 runs: from 10 s (at most 96 atoms) to 7.9 min (at most 200 atoms, 10 faces) on 16 vCPUs, summing to 13 min.", "r²SCAN relaxation in a fixed cell, 5 runs (104 atoms, spin-polarised, cell with vacuum): from 2.2 min (16 k-points, 5 steps) to 8.7 min (9 k-points, 6 steps) on 16 vCPUs, summing to 28 min.", "r²SCAN single point (104 atoms, 36 k-points, spin-polarised, cell with vacuum): 12 s on one H100 GPU.", "r²SCAN single point, 7 runs (spin-polarised): from 80 s (52 atoms, 288 k-points) to 17 min (104 atoms, 20 k-points, cell with vacuum) on 16 vCPUs, summing to 65 min.", "Together these used 28 vCPU-hours and 12 s of an H100.", "These runs were for 5 cuts of its faces together."]}}